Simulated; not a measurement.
{"formula": "MgAm6WO12", "space_group": "R-3", "property": "altermagnetism and spin splitting", "method": {"name": "r²SCAN+U (U = 3 eV on W)", "program": "dft", "known_error": "Its classing of a given order agreed with a second analysis for all 137 antiferromagnets in our tests, so it is as sure as the calculated order and structure."}, "notes": ["These values belong to the calculated collinear order, which may well not be the real one, and another order would have others.", "In the calculated order, spins are opposed in all of the Am–W pairs at 3.57 Å and in none of the Am–Am pairs at 3.59 Å. The real crystal's pattern can be another.", "The values leave out spin–orbit coupling.", "The remaining notes are on the crystal's structure and ground state.", "Nearly all the compounds of Am from which the hull is built are copies of like elements' compounds, so a missing competing phase is likelier than usual.", "A partly filled 5f shell has several states in r²SCAN, and a calculation can end in one that is up to 0.1 eV per atom above the lowest, with another gap and another ranking of the magnetic orders. In our tests against measurement, r²SCAN bound trivalent americium too weakly, by about 0.8 eV for each Am atom, and tetravalent by 0.4. So it can make americium divalent where it really isn't.", "The moments on americium are the spins alone, without the orbital moment. In trivalent americium, the usual kind, the orbital moment cancels the spin, so americium may really have no moment.", "r²SCAN puts the filled 5f levels of americium too high and the empty ones too low, which can close a gap.", "The magnetic orders were compared without spin–orbit coupling, which is strong on W, and can change which is lowest.", "r²SCAN+U can choose the wrong magnetic order, or give one to a crystal that really has none."], "caution": "The crystal's structure or ground state is in some doubt; see the notes after the results.", "values": {"is_altermagnet": false, "largest_spin_moment_within_a_sphere_μB": 5.47}, "structure": {"cell": {"a": 9.876, "c": 10.549}, "sites": [["Mg", "3a", 0, 0, 0], ["Am", "18f", 0.0402, 0.2636, 0.188], ["W", "3b", 0, 0, 0.5], ["O", "18f", 0.0268, 0.1909, 0.8888], ["O", "18f", 0.0359, 0.1898, 0.4024]], "relaxed_in": "r²SCAN+U (U = 3 eV on W)", "starting_structure": "a guess, made by putting other elements into another crystal's structure, with its cell estimated from like compounds, by learned potentials and a fit to DFT's volumes"}, "ground_state": {"method": "r²SCAN+U", "program": "dft", "energy_above_hull_meV_per_atom": 95, "magnetic_order": "antiferromagnetic", "kind_of_order_is_decided_in_this_method": false}, "notes_on_the_results": {"notes": ["It isn't an altermagnet, since a translation takes one spin's atoms to the other's, which makes the two spins' bands the same at every k-point. None of the orders that were searched is one.", "The remaining notes are on the crystal's structure and ground state.", "The lowest calculated mixture of competing phases rests on the fitted energy of W, with which that metal's compounds are usually off by 0.1 eV for each of its atoms, and seldom by over 0.3. Alloys and other metal-rich compounds of W are left out in r²SCAN+U, and one of them might lower the mixture.", "The magnetic order is undecided, since the lowest states are too close to rank with confidence.", "The W ions lie on a symmetry axis and, by a rough count from the net moment, may have their d level partly filled, and no run started from a Jahn–Teller distortion that alternates from ion to ion. So r²SCAN+U could have missed a gap that needs such a distortion, or an order of the orbitals or charges.", "The crystal comes out as a metal with its U, which suits insulators: a U favours moments, and an order of charges or orbitals that would open a gap can be missed."]}}